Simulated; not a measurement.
{"formula": "Gd2Si2O7", "space_group": "P2_1/c", "property": "magnetic ground state among collinear orders", "method": {"name": "r²SCAN", "program": "dft", "known_error": "On compounds whose moments are Gd's in our tests, it told rightly whether a magnet has a net moment or is an antiferromagnet in 74 of 88, and gave a net moment to 14 of the 68 antiferromagnets. Its competing phases and elements may have used one too. Put on one zero, their energies agreed within 0.13 meV per atom in nine of ten, but about one magnetic run in fifty ended in another state."}, "notes": ["The moments are spins alone, and a site's is that within a sphere whose radius is about 0.4 of its atom's shortest bond.", "A crystal with this formula and space group has been made, but this one began from another, predicted structure, and needn't have the same arrangement of atoms.", "The gap in r²SCAN is typically 20 to 30% too narrow, by our tests."], "caution": "Some of these results are doubtful; see the notes after them.", "values": {"magnetic_order": "antiferromagnetic", "kind_of_order_is_decided_in_this_method": true, "net_moment_μB_per_formula_unit": 0.0, "site_moments_μB": {"Gd": [6.86, -6.86]}, "list_of_orders": [{"order": "spins opposed in all of the Gd–Gd pairs at 3.59 Å, all at 3.67 Å and all at 4.71 Å", "energy_meV_per_magnetic_atom": -2.5}, {"order": "the ground state's order (spins opposed in all of the Gd–Gd pairs at 3.59 Å, all at 3.67 Å and none at 4.71 Å)", "energy_meV_per_magnetic_atom": -2.5}, {"order": "spins opposed in all of the Gd–Gd pairs at 3.59 Å, none at 3.67 Å and all at 4.71 Å", "energy_meV_per_magnetic_atom": -1.8}, {"order": "spins opposed in all of the Gd–Gd pairs at 3.59 Å, none at 3.67 Å and none at 4.71 Å", "energy_meV_per_magnetic_atom": -1.8}, {"order": "parallel spins", "energy_meV_per_magnetic_atom": 0}]}, "structure": {"cell": {"a": 4.71, "b": 11.03, "c": 5.668, "beta": 95.92}, "sites": [["Gd", "4e", 0.3861, 0.1499, 0.5933], ["Si", "4e", 0.1397, 0.6111, 0.3587], ["O", "2a", 0, 0, 0], ["O", "4e", 0.1177, 0.1999, 0.2468], ["O", "4e", 0.2922, 0.5526, 0.1379], ["O", "4e", 0.3741, 0.6815, 0.5389]], "relaxed_in": "r²SCAN", "starting_structure": "a calculated one from the Open Quantum Materials Database"}, "ground_state": {"method": "r²SCAN", "program": "dft", "energy_above_hull_meV_per_atom": 9}, "notes_on_the_results": {"notes": ["By their coarse meshes of k-points, the list's energies can be several meV off.", "The crystal lies 9 meV per atom above another structure of this formula, a measured one (COD 8103805) in space group P-1.", "Spins are opposed in all of the Gd–Gd pairs at 3.59 Å and in all at 3.67 Å. The spins form alternating (010) layers, 2.2 to 3.3 Å apart.", "This is the lowest state found from 13 collinear starts. The list's distances and energies, per Gd, are from rougher runs with fewer k-points, on the structure relaxed from parallel spins. With the full k-points, and relaxed only where that promised a gain, this state lies 2.5 meV per Gd below parallel spins. Relaxing this order promised next to no gain, so its structure is the one to which the parallel start relaxed. The list leaves out further states, from −1.6 up."]}}